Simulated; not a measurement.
{"formula": "Ba3NiO5", "space_group": "I4/mcm", "property": "band gap", "method": {"name": "HSE06, without phonons or spin–orbit coupling", "program": "dft", "known_error": "In our tests on 44 magnetic insulators of 3d metals, HSE06 missed the measured gap, mostly an edge of absorption, by 0.7 eV on average, and was usually too wide."}, "notes": ["Those differ slightly, which adds to the error of any difference between the runs, and can by itself fail a check.", "The least direct gap is taken within one spin.", "HSE06 can hold up moments and open a false gap in a compound that is really a metal, as many with one d electron or a mixed valence are.", "Coordinates of k are in the reciprocal axes of the conventional cell.", "The remaining notes are on the crystal's structure and ground state.", "r²SCAN+U can choose the wrong magnetic order, or give one to a crystal that really has none."], "caution": "The crystal's structure or ground state is in some doubt; see the notes after the results.", "structure": {"cell": {"a": 7.257, "c": 11.617}, "sites": [["Ba", "4a", 0, 0, 0.25], ["Ba", "8h", 0.1741, 0.6741, 0], ["Ni", "4b", 0, 0.5, 0.25], ["O", "4c", 0, 0, 0], ["O", "16l", 0.1395, 0.6395, 0.3463]], "relaxed_in": "r²SCAN+U (U = 2.4 eV on Ni)", "starting_structure": "a calculated one from the Alexandria database"}, "values": {"band_gap_eV": 0.27, "gap_type": "indirect, but nearly direct", "valence_top_at": "zone-boundary point k = (0, 0, 1)", "conduction_bottom_at": "Γ", "least_direct_gap_eV": 0.29, "least_direct_gap_at": "Γ", "sizes_of_the_largest_moments_within_atomic_spheres_μB": {"Ni": 2.06, "O": 0.42}}, "ground_state": {"method": "r²SCAN+U", "program": "dft", "energy_above_hull_meV_per_atom": 68, "band_gap_eV": 0.0, "magnetic_order": "ferromagnetic"}, "notes_on_the_results": {"notes": ["Both edges belong to the minority spin.", "The remaining notes are on the crystal's structure and ground state.", "A distortion to a lower symmetry strains the crystal by up to 0.6% and shifts atoms by up to 0.01 Å, which is averaged out in the structure that is given.", "The crystal comes out as a metal with its U, which suits insulators: a U favours moments, and an order of charges or orbitals that would open a gap can be missed."]}, "run_times": {"this_property": ["HSE06 single point with band energies, 2 runs (18 atoms, 4×4×4 k-mesh, spin-polarised): 1.9 min (bands at 9 k-points) and 2.5 min (bands at 4 k-points) on 16 vCPUs (AMD EPYC).", "PBEsol+U single point, 4 runs (18 atoms, 2×2×2 k-mesh, spin-polarised): 11 to 14 s each on 4 vCPUs (AMD EPYC), summing to 50 s.", "PBEsol+U search for the lowest filling of the orbitals (18 atoms, 2×2×2 k-mesh, spin-polarised, light settings): 41 s on 4 vCPUs (AMD EPYC).", "HSE06 single point with band energies (18 atoms, 4×4×4 k-mesh, bands at 9 k-points, spin-polarised): 16 min on 32 vCPUs (AMD EPYC).", "Together these used 9.8 vCPU-hours."]}}